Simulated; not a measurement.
{"formula": "GaCrSnO6", "space_group": "P4_2nm", "property": "surface energy and band edges", "of": {"face": "(1 1 0)", "termination": "O, with 2 O at 0.14 Å beneath it as cut"}, "method": {"name": "r²SCAN on a slab, with HSE06 for the band edges that are marked so", "program": "dft", "known_error": "Magnets with a gap are untested, and on ten faces of other crystals ionisation energies were on average 0.8 eV too low in r²SCAN and 0.4 eV off in HSE06, and up to 1.7 and 1.1 too low."}, "notes": ["The slab was started in the crystal's magnetic order, and no other was tried at the face.", "The band edges given are the crystal's own.", "The surface stress is rough: in our test on one face of a metal, it went from 0.8 to 1.9 N/m with the mesh and the thickness.", "The moments are sizes, for each element's outermost atoms, however deep those lie. Each is within a sphere whose radius is about 0.4 of its atom's shortest bond, so a change in that bond at the face changes the value by that alone.", "The cut breaks 3.4 Cr–O (1.85 Å), 3.4 Ga–O (1.96 Å) and 3.4 Sn–O (2.03 Å) bonds per nm², for the two new faces together.", "The slab's atoms weren't shaken in DFT, so any distortion that orders the orbitals at the face may have been missed. In our tests with a U on six faces whose ions have a choice of orbitals, shaking lowered two surface energies, by 12 and 23%.", "The slab is bare and stoichiometric. A learned potential (PET-OMat) chose its cut and starting positions, from which r²SCAN relaxed it, with its middle held. A reconstruction may have been missed.", "The values leave out spin–orbit coupling.", "The remaining notes are on the crystal's structure and ground state.", "r²SCAN can choose the wrong magnetic order, or give one to a crystal that really has none."], "caution": "Some of these results are doubtful; see the notes after them.", "structure": {"cell": {"a": 4.545, "c": 9.065}, "sites": [["Ga", "2a", 0, 0, 0], ["Cr", "2a", 0, 0, 0.3329], ["Sn", "2a", 0, 0, 0.6664], ["O", "4c", 0.185, 0.185, 0.1729], ["O", "4c", 0.1961, 0.1961, 0.4871], ["O", "4c", 0.2122, 0.2122, 0.8377]], "relaxed_in": "r²SCAN", "starting_structure": "a calculated one from the Alexandria database", "slab": {"atoms": 108, "thickness_A": 19.3, "surface_cell": {"a": 6.43, "b": 9.07, "gamma": 90.0}}}, "values": {"surface_energy_J_per_m2": 0.72, "ionisation_energy_eV": 6.79, "electron_affinity_eV": 6.53, "ionisation_energy_hse06_eV": 6.84, "electron_affinity_hse06_eV": 5.62, "work_function_eV": 6.63, "gap_at_face_eV": 0.0, "tensile_surface_stress_averaged_over_directions_N_per_m": 1.5, "outer_atoms_move_out_from_slab_middle_A": {"O": -0.07}, "moment_within_spheres_of_topmost_atoms_μB": {"Cr": {"least": 0.09, "greatest": 0.94}}, "their_moment_within_spheres_in_the_crystal_μB": {"Cr": 1.02}}, "ground_state": {"method": "r²SCAN", "program": "dft", "energy_above_hull_meV_per_atom": 123, "magnetic_order": "antiferromagnetic"}, "notes_on_the_results": {"notes": ["The surface energy isn't converged with thickness, or else the two slabs' spins or orbitals are in different states: a thinner slab gives 0.66 J/m².", "The slab has no gap. That may be because its faces have states of their own, but also because its d or f electrons have filled other orbitals than in the crystal, so all its values are doubtful.", "HSE06 was run on a mesh that is coarse for a slab with no gap, so its band edges are less sure.", "HSE06 changes the step in potential across the face by 0.7 eV, far more than usual, so its band edges are less sure.", "The surface stress isn't converged with thickness: a thinner slab gives 2.0 N/m.", "In r²SCAN+U (U = 1 eV on Cr) the crystal is a metal. Here it's relaxed and cut without the U, which our slabs keep only for closed shells, or for magnets with a clear gap. The slab's d or f electrons may still have settled in other orbitals than the crystal's, which isn't checked directly.", "The remaining notes are on the crystal's structure and ground state.", "Without a U, the gap in r²SCAN of a compound with moments on an open d shell can be several times too narrow."]}, "run_times": {"this_property": ["The learned potential PET-OMat, first guess at the structure, which DFT may not use (18 atoms): 7 s on 4 vCPUs (AMD EPYC).", "The learned potential PET-OMat, screening and relaxations of candidate slabs, 4 runs: from 95 s (at most 96 atoms, 1 face) to 4.2 min (at most 96 atoms, 10 faces) on 16 vCPUs (AMD EPYC), summing to 11 min.", "r²SCAN relaxation in a fixed cell, 9 runs (spin-polarised, cell with vacuum): from 2.0 min (54 atoms, 15 k-points, 9 steps) to 10 min (90 atoms, 32 k-points, 8 steps) on 16 vCPUs (AMD EPYC), summing to 46 min.", "r²SCAN single point, 17 runs (spin-polarised): from 30 s (18 atoms, 189 k-points) to 14 min (90 atoms, 72 k-points, cell with vacuum) on 16 vCPUs, summing to 80 min.", "HSE06 single point with band energies (18 atoms, 75 k-points, bands at 6 k-points, spin-polarised): 65 s on 16 vCPUs (AMD EPYC).", "r²SCAN single point with band energies, 2 runs (18 atoms, bands at 1 k-point, spin-polarised): 20 s (75 k-points) and 29 s (128 k-points) on 4 vCPUs (AMD EPYC).", "HSE06 single point, 3 runs (spin-polarised, cell with vacuum): from 7.1 min (54 atoms, 10 k-points) to 31 min (72 atoms, 12 k-points) on 16 vCPUs (AMD EPYC), summing to 47 min.", "Together these used 50 vCPU-hours.", "These runs were for 4 cuts of its faces together."]}}